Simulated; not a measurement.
{"formula": "Sc5TiAl6", "space_group": "Immm", "property": "plasma frequency and Fermi velocity", "method": {"name": "r²SCAN", "program": "The DFT code and BoltzTraP2 26.3.1", "known_error": "In our tests on 28 metals, its plasma frequencies missed the measured ones by 13% in the median and were mostly too high, most of all in the magnets Fe and FeSn, at 1.7 and 2.6 times the measured."}, "notes": ["BoltzTraP2 interpolated the bands from 15322 irreducible k-points. The sums over the Fermi surface are at 300 K, without spin–orbit coupling, averaged over magnetic domains. The plasma frequency is Drude's, unscreened. All electrons are taken to have one mean free path λ, which isn't calculated. Correlations that make electrons heavier are left out.", "These are the figures of the magnetic order that is given, and can change much with that order.", "The remaining notes are on the crystal's structure and ground state.", "r²SCAN can give a metal moments that are too large, or that the real one lacks, and can choose the wrong order."], "structure": {"cell": {"a": 4.766, "b": 6.572, "c": 14.259}, "sites": [["Sc", "2a", 0, 0, 0], ["Sc", "4i", 0, 0, 0.3291], ["Sc", "4j", 0.5, 0, 0.1642], ["Ti", "2d", 0.5, 0, 0.5], ["Al", "4h", 0, 0.2292, 0.5], ["Al", "8l", 0, 0.2596, 0.1627]], "relaxed_in": "r²SCAN", "starting_structure": "a calculated one from the Alexandria database"}, "values": {"plasma_frequency_eV": 2.01, "rms_fermi_velocity_1e5_m_per_s": 2.56, "resistivity_times_mean_free_path_1e-16_ohm_m2": 35.3, "lowest_plasma_frequency_eV": 1.9, "highest_plasma_frequency_eV": 2.09, "resistivity_times_mean_free_path_along_best_axis_1e-16_ohm_m2": 33.1, "resistivity_times_mean_free_path_along_worst_axis_1e-16_ohm_m2": 38.5}, "ground_state": {"method": "r²SCAN", "program": "dft", "energy_above_hull_meV_per_atom": 43, "magnetic_order": "antiferromagnetic"}, "notes_on_the_results": {"notes": ["The plasma frequency is 2.09 eV along b, 2.04 along c and 1.90 along a, with a root mean square of 2.01. On their own k-mesh, these sums have 0.44 states per eV and atom at the Fermi level.", "The resistivity times λ is 33.1 × 10⁻¹⁶ Ω m² along b, 34.7 along c and 38.5 along a, with a harmonic mean of 35.3."]}, "run_times": {"this_property": ["r²SCAN single point with band energies, 55 runs (24 atoms, 240 k-points, spin-polarised): from 65 s (bands at 53 k-points) to 3.0 min (bands at 589 k-points) on 16 vCPUs, summing to 2.0 h.", "BoltzTraP2, band interpolation and Boltzmann transport, 5 runs (24 atoms): from 3 s (22 bands, 53 irreducible k-points) to 45 s (24 bands, 2,678 irreducible k-points) on 4 vCPUs (AMD EPYC), summing to 66 s.", "BoltzTraP2, band interpolation and Boltzmann transport, 2 runs (24 atoms, 24 bands): 3.3 min (7,197 irreducible k-points) and 13 min (15,322 irreducible k-points) on 32 vCPUs (AMD EPYC).", "Together these used 42 vCPU-hours."]}}